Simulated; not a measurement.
{"formula": "Zr5FePt2", "space_group": "Pbam", "property": "Bader charges", "method": {"name": "r²SCAN, with Bader's analysis of the density", "program": "our DFT code", "known_error": "In our tests on over 100 crystals, our DFT code's and VASP's mean charges of an element differed by 0.01 e in the median, and by about 0.3 e at most, in perchlorates, where our DFT code's match a calculation with all the electrons."}, "notes": ["A Bader charge is not an oxidation state: in a salt it's usually smaller, and in an alloy it also counts how the atoms share the space.", "Our own script averages the atoms' charges, and gives any maximum of the density on a bond between two like atoms of a non-metal or metalloid to those atoms.", "Electrons between the atoms, as in an electride, count as an atom's unless the density has a maximum there.", "The values leave out spin–orbit coupling.", "The remaining notes are on the crystal's structure and ground state.", "r²SCAN puts the magnetic metals Cr, Fe and Co too low in energy beside many of their compounds, so one that has been made can seem unstable, most of all where that element is among its competing phases."], "values": {"mean_charges_e": {"Zr": 1.39, "Fe": -2.12, "Pt": -2.4}, "mean_basin_volumes_Å3": {"Zr": 15.5, "Fe": 23.0, "Pt": 28.8}}, "structure": {"cell": {"a": 7.293, "b": 10.25, "c": 4.231}, "sites": [["Zr", "2a", 0, 0, 0], ["Zr", "4g", 0.1441, 0.2999, 0], ["Zr", "4h", 0.1806, 0.5824, 0.5], ["Fe", "2c", 0, 0.5, 0], ["Pt", "4h", 0.064, 0.8368, 0.5]], "relaxed_in": "r²SCAN", "starting_structure": "a calculated one from the Alexandria database"}, "ground_state": {"method": "r²SCAN", "program": "our DFT code", "energy_above_hull_meV_per_atom": 80, "magnetic_order": "none"}, "run_times": {"this_property": ["Our DFT code, r²SCAN single point with Bader charges (16 atoms, 288 k-points): 28 s on 16 vCPUs (AMD EPYC)."]}}